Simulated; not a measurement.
{"formula": "K2CaCuCl5", "space_group": "Cmc2_1", "property": "Bader charges", "method": {"name": "r²SCAN+rVV10, with Bader's analysis of the density", "program": "our DFT code", "known_error": "In our tests on over 100 crystals, our DFT code's and VASP's mean charges of an element differed by 0.01 e in the median, and by about 0.3 e at most, in perchlorates, where our DFT code's match a calculation with all the electrons."}, "notes": ["Sites are numbered by element in the order of the structure's list, and are given only where an element's atoms differ by 0.05 e or more.", "A Bader charge is not an oxidation state: in a salt it's usually smaller, and in an alloy it also counts how the atoms share the space.", "Our own script averages the atoms' charges, and gives any maximum of the density on a bond between two like atoms of a non-metal or metalloid to those atoms.", "The remaining notes are on the crystal's structure and ground state.", "r²SCAN binds monovalent Cu in halides too weakly against divalent Cu and the metal, by 0.3 to 0.5 eV for each Cu atom in our tests against measurement. So it makes the real CuCl, CuBr and CuI unstable, and halides with less Cu too stable.", "r²SCAN+rVV10 puts Cu's and Ag's filled d levels too high, so such a compound's gap is typically 1 to 2 eV too narrow, and can close."], "values": {"mean_charges_e": {"K": 0.86, "Ca": 1.59, "Cu": 0.61, "Cl": -0.78}, "charges_of_unlike_sites_e": {"Cl1": -0.71, "Cl2": -0.82, "Cl3": -0.82, "Cl4": -0.82, "Cl5": -0.74}, "mean_basin_volumes_Å3": {"K": 20.1, "Ca": 13.0, "Cu": 15.4, "Cl": 31.5}}, "structure": {"cell": {"a": 4.026, "b": 17.697, "c": 12.688}, "sites": [["K", "4a", 0, 0.1127, 0], ["K", "4a", 0, 0.1266, 0.3657], ["Ca", "4a", 0, 0.1996, 0.6744], ["Cu", "4a", 0, 0.4671, 0.2437], ["Cl", "4a", 0, 0.0438, 0.6599], ["Cl", "4a", 0, 0.2958, 0.0291], ["Cl", "4a", 0, 0.3077, 0.3208], ["Cl", "4a", 0, 0.3513, 0.6811], ["Cl", "4a", 0, 0.5023, 0.4129]], "relaxed_in": "r²SCAN+rVV10", "starting_structure": "a calculated one from the Alexandria database"}, "ground_state": {"method": "r²SCAN+rVV10", "program": "our DFT code", "energy_above_hull_meV_per_atom": 11, "magnetic_order": "none"}, "run_times": {"this_property": ["Our DFT code, r²SCAN+rVV10 single point with Bader charges (18 atoms, 120 k-points): 14 s on 16 vCPUs (AMD EPYC)."]}}